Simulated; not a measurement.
{"formula": "Tl2AgCrCl6", "space_group": "C2/m", "property": "magnetocrystalline anisotropy and orbital moments", "method": {"name": "r²SCAN with spin–orbit coupling, in the projected form, by second variation", "program": "dft", "known_error": "On insulators with first-row d³ or high-spin d⁵ ions in our tests, it missed the measured anisotropy by up to 0.35 meV per magnetic atom. On eight of those in the DFT code, second variation missed by up to 0.13 meV, which was half of that crystal's measured value, and gave the wrong sign for one with a tiny anisotropy. r²SCAN has no unique form for spins that can tilt. On 60 random magnets with small cells, in the DFT code but with older PAW data and coarser k-meshes, the spin–orbit part in its multicollinear form, which we trust less, differed from the projected form's by a median of 21%, and had the other sign for 6. In the projected form, second variation came within 10% of self-consistent runs for 56 of the 58 of those that had both."}, "notes": ["These values belong to the calculated collinear order, which may well not be the real one, and another order would have others.", "Spin–orbit coupling is added to the collinear state by second variation. In r²SCAN the spin moments within atomic spheres are Cr ±2.72 μB. This calculation leaves out the U, so its moments and gap differ from the ground state's. Without spin–orbit coupling, and on a rough k-mesh, the gap is about 2.0 eV.", "With so heavy an element, second variation can be a third off a self-consistent result.", "The anisotropy is for 0 K, and includes the dipolar energy. We haven't tested the orbital moments against measurements.", "The remaining notes are on the crystal's structure and ground state.", "In our tests on five chlorides and bromides, the gap in r²SCAN with a U was up to 1.5 eV too narrow.", "r²SCAN+U+rVV10 can choose the wrong magnetic order, or give one to a crystal that really has none."], "caution": "Some of these results are doubtful; see the notes after them.", "values": {"anisotropy_constant_MJ_per_m3": 0.0015, "anisotropy_energy_meV_per_magnetic_atom": 0.0022, "easy_axis": "[0.65 1 0.49]", "hard_axis": "[−0.79 1 −0.91]", "direction_is_clear_of_the_known_error": false, "orbital_moments_μB": {"spins along [0.65 1 0.49]": {"Cr": -0.021}, "spins along [0.01 0.15 1]": {"Cr": -0.02}}}, "structure": {"cell": {"a": 12.111, "b": 6.96, "c": 7.17, "beta": 125.73}, "sites": [["Tl", "4i", 0.25, 0, 0.7472], ["Ag", "2a", 0, 0, 0], ["Cr", "2d", 0, 0.5, 0.5], ["Cl", "4i", 0.2642, 0, 0.2083], ["Cl", "8j", 0.0302, 0.2614, 0.2996]], "relaxed_in": "r²SCAN+U+rVV10 (U = 1 eV on Cr)", "starting_structure": "a calculated one from the Open Quantum Materials Database"}, "ground_state": {"method": "r²SCAN+U+rVV10", "program": "dft", "energy_above_hull_meV_per_atom": 4, "magnetic_order": "antiferromagnetic"}, "notes_on_the_results": {"notes": ["In the calculated order, spins are opposed in all of the Cr–Cr pairs at 6.96 Å and in half at 6.98 Å. The real crystal's pattern can be another.", "The easiest direction comes out as [0.65 1 0.49]. Spins along [0.01 0.15 1] cost 0.0022 meV per magnetic atom more, and along [−0.79 1 −0.91], the hardest, 0.0138. The barrier between the first two is K = 0.0015 MJ/m³. K is less than semilocal functionals usually miss by in an insulator, so which direction is easier isn't settled. The order has less symmetry than the crystal, and this is for the domain whose spins are reversed by the shortest step along [1 −1 0] and kept by that along [110].", "In meV per magnetic atom, the energy along [0.01 0.15 1] less that along [0.65 1 0.49] is made of +0.0023 from spin–orbit coupling in second variation and −0.0001 from the dipolar fields between the atoms (without a sample's shape). Half the change in each element's spin–orbit energy is Tl −0.0012, Ag +0.0010, Cr +0.0036, Cl −0.0011. That splits what two elements cause together equally between them, and would add up to the first part if second order were exact.", "Orbital moments are means over a site's atoms, projected on orthogonalised (Löwdin) atomic orbitals, in second variation, and positive where parallel to the atom's spin.", "The dipolar part is summed over the spin density of the run without spin–orbit coupling. It leaves out each atom's field on itself, taking an atom to be all the points that lie nearest to it. With touching spheres as the atoms, it would be +0.0001 meV per magnetic atom, in place of −0.0001.", "In its projected form, r²SCAN sees the spin density only along the direction that is being tested, so a tilt of the spins away from that direction has no exchange field.", "The finest k-mesh has 192 points, with a smearing of 0.05 eV. The directions are compared by their free energies at that smearing. The PAW data and the cutoff, of 528 eV, are the defaults of the DFT code."]}, "run_times": {"this_property": ["r²SCAN single point (20 atoms, 24 k-points, spin-polarised): 61 s on 8 vCPUs (Intel Xeon).", "NumPy and SciPy, dipolar sum over the spin density: 35 s on 8 vCPUs (Intel Xeon).", "r²SCAN single point with force-theorem magnetic anisotropy, continued from the converged state, 2 runs (20 atoms, 24 k-points, spin-polarised): 1.9 min and 6.4 min (192-point k-mesh for the non-self-consistent bands) on 8 vCPUs (Intel Xeon).", "Together these used 80 vCPU-minutes."]}}